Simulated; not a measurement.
{"formula": "RhAuSn4", "space_group": "P4/mmm", "property": "orbital make-up of the electronic states", "method": {"name": "r²SCAN, with Löwdin's projections of the states", "program": "our DFT code", "known_error": "In our tests on 61 crystals, our DFT code and VASP agreed within 0.05 eV on a centre and 1 point on a share nine times in ten, but another choice of orbitals often changes a share by 10 to 60% of itself, and typically moves a centre by 0.1 eV, or by 0.3 for an early metal's d and 0.7 for a metal's p."}, "notes": ["Our DFT code projects the states on free atoms' orbitals, made orthogonal by Löwdin's method, and our own script averages over energy, so counts and shares are approximate.", "A shell's centre is the mean energy of the middle 80% of its filled states, over all its element's atoms, and its marks are the means around their 10% and 90% points. Its count includes its share of the bonds, so a formally empty shell has one too.", "Energies are from the Fermi level, and states are counted down to −12 eV, or −17 for Sn 5s and Sn 5p. A shell may have gaps between its marks, so its centre is a mean and needn't be a level. Weight in a distant band can pull a mark far out, and the centre too.", "Densities of states are of both spins, and are converged to about 5%, except beside narrow peaks and in dips. Those at the Fermi level are averaged over about 0.1 eV, so beside a steep edge they take in its tail.", "The rest of the states lies in shells that aren't named, such as most elements' outer s, or in no orbital, as between the atoms. Most metals' empty p shells aren't projected on, so their neighbours' counts and shares take in part of that weight.", "These states are calculated without spin–orbit coupling, which would split Au 5d and Sn 5p.", "The remaining notes are on the crystal's structure and ground state.", "r²SCAN puts grey tin, the reference for Sn, about 0.1 eV per atom too far below white tin, the metal (against the real difference in Mehl et al., arXiv:2010.07168). So a metal's formation energy can be about 0.1 eV too high for each Sn atom, as our fit to measured intermetallics also finds, with a wide scatter. That changes its energy above the hull only where elemental Sn is a competing phase."], "values": {"filled_shells": {"Rh 4d": {"electrons_per_atom": 8.5, "centre_eV": -2.77, "lower_mark_eV": -4.7, "upper_mark_eV": -1.3}, "Au 5d": {"electrons_per_atom": 9.6, "centre_eV": -5.61, "lower_mark_eV": -7.0, "upper_mark_eV": -4.1}, "Sn 5s": {"electrons_per_atom": 1.5, "centre_eV": -7.51, "lower_mark_eV": -10.3, "upper_mark_eV": -2.0}, "Sn 5p": {"electrons_per_atom": 2.5, "centre_eV": -3.8, "lower_mark_eV": -8.2, "upper_mark_eV": -0.8}}, "states_at_the_fermi_level_per_eV_per_atom": 0.33, "mean_states_per_eV_per_atom_in_ranges_from_the_fermi_level": {"−1.5 to 0 eV": 0.41, "−0.3 to 0 eV": 0.33, "0 to 0.3 eV": 0.38, "0 to 1.5 eV": 0.42}, "shares_at_the_fermi_level_percent": {"Sn 5p": 50, "Rh 4d": 20, "Sn 5s": 19, "Au 5d": 5, "the rest": 6}, "states_at_the_fermi_level_per_eV_per_atom_of_its_element": {"Rh 4d": 0.39, "Au 5d": 0.1, "Sn 5s": 0.098, "Sn 5p": 0.25}}, "structure": {"cell": {"a": 4.589, "c": 6.568}, "sites": [["Rh", "1a", 0, 0, 0], ["Au", "1d", 0.5, 0.5, 0.5], ["Sn", "4i", 0, 0.5, 0.2372]], "relaxed_in": "r²SCAN", "starting_structure": "a calculated one from the Alexandria database"}, "ground_state": {"method": "r²SCAN", "program": "our DFT code", "energy_above_hull_meV_per_atom": 24, "magnetic_order": "none"}, "notes_on_the_results": {"notes": ["Within 1.5 eV of the Fermi level the density of states, per eV and atom and averaged over about 0.1 eV, is highest (0.63) at the lower end of that range. Within 1.5 eV of the Fermi level it is lowest (0.22) at the upper end of that range."]}, "run_times": {"this_property": ["Our DFT code, r²SCAN single point with density of states (6 atoms, 384 k-points, 1,960-point k-mesh for the density of states): 27 s on 4 vCPUs (AMD EPYC)."]}}